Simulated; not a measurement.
{"step": "CH3C(C)CH* → CH3CCH* + C*", "face": "CoAl(110)", "about": "Part of a network of reactions for the thermal atomic layer deposition of CoAl on itself. The slab was cut from the crystal at rev-vdW-DF2's lattice (a = 2.839 Å), and is 6.2 Å thick, with its lowest 50% of atoms held and Al and Co outermost. It's the face that NiAl and RhAl have lowest in rev-vdW-DF2, and its surface energy is 5% above that of CoAl's own lowest, (210), at the middle of the film's range of chemical potentials. In rev-vdW-DF2's tests of this slab with Cl, CO and an adatom, a finer k-mesh than the energies' moved an energy of adsorption by up to 0.02 eV (0.8%), a wider cell (where the site was the same) by 0.006 eV (0.3%), and more held layers by 0.04 eV (1.9%), where the percentages are of those energies' mean size. The clean slab has no moment in rev-vdW-DF2, but r²SCAN+rVV10 has a magnetic state that is 41 meV an atom lower, which isn't used.", "method": "Plane-wave PAW DFT in our DFT code. rev-vdW-DF2 made the structures and vibrations, from starts that learned potentials proposed, and r²SCAN+rVV10, optB88-vdW and RPBE are single points on those structures. optB88-vdW is close kin to rev-vdW-DF2, so their agreement shows little, and RPBE has no dispersion, so it binds large fragments too weakly. A star marks what is adsorbed. Each fragment is alone in its cell on a clean face, where a film that grows is crowded and rough. Energies are electronic, with no zero-point energy unless they say so. The slab is Al32Co32, with its lowest 32 atoms held, in a cell of 0.91 nm² by 22.5 Å, with a dipole correction. Its k-mesh is 2×2 shifted for structures and 3×3 shifted for energies, which are extrapolated from a Gaussian smearing of 0.2 eV. Each energy had a search for lower electronic states. rev-vdW-DF2's also tested for a magnet, and the other methods have spin only where it found one. Wavenumbers are with the slab held still, so by the reduced mass the stretch of a bond to one of its atoms is too low, by up to about half where that atom is much the lighter. Reactants and products are each at their lowest found, and apart, from runs that aren't among those timed here. Atoms count as bonded within 1.22 times the sum of their covalent radii plus 0.1 Å, and hollows of different stacking aren't told apart.", "search": "The learned potential PET-MAD began 18 scans and 40 guesses with the bonds half made, and refined the lowest, which it also tried at 24 other places. Another learned potential climbed from 32 copies of the lowest tops. DFT tried 1 of the lowest paths, and a lower one may exist. Moves between sites and conformers are taken to be faster than the step. One calculator jumped between all these structures, which is the likely cause of any warning on its trajectory's energy.", "known_errors": ["Against 15 barriers of small molecules on Ru, Rh, Ir and NiAl, derived from measurements (three are those of functionals that match molecular beams, one of them RPBE), the mean absolute error was 0.41 eV (46% of the mean size) in rev-vdW-DF2, 0.50 (55%) in r²SCAN+rVV10, 0.35 (39%) in optB88-vdW and 0.16 (18%) in RPBE. On average rev-vdW-DF2 put the 7 from the gas 0.56 eV (77%) too low, the 5 splittings on the surface 0.29 eV (31%) too low and the 3 recombinations 0.28 eV (22%) too high. In rev-vdW-DF2, 29 differences between them of over 0.2 eV (0.87 on average) were 58% off, and 86% had the right sign. So rev-vdW-DF2 missed our pass mark (0.2 eV and 25%, with differences under 50% off and 85% right in sign). RPBE met it. Trends between faces are barely tested. No measured case had a halogen, a precursor or a large ligand, or was on Mo or a silicide.", "A random 162 steps were searched again on PET-MAD alone, about three times as hard and from another seed. In rev-vdW-DF2 its top was over 0.1 eV lower (about 14% of a typical barrier) in 24, and that much higher in 11. Only 10 of the lower ones were converged saddles that lead to the products, and those were at most 0.5 eV lower.", "As a test of the program alone, VASP made r²SCAN+rVV10 single points on the same structures for 1099 steps of smaller fragments without spin. Its barriers differed from our DFT code's by a mean 0.004 eV (0.6% of their mean size), and by at most 0.03."], "outcome": "The top is a saddle that was converged on DFT's forces, with a negative curvature along its mode. DFT relaxations from its two sides gave the structures before and after it. Those could stop at 0.05 eV/Å, so either may be a shelf and no true minimum.", "top_above_the_reactants_eV": {"rev-vdW-DF2": 0.67, "r²SCAN+rVV10": 0.56, "optB88-vdW": 0.73, "RPBE": 0.8, "range": "0.24 eV, 35% of their mean size (0.17 eV without RPBE)"}, "reaction_energy_eV": {"rev-vdW-DF2": -0.69, "r²SCAN+rVV10": -0.96, "optB88-vdW": -0.63, "RPBE": -0.52, "range": "0.44 eV, 63% of their mean size (0.33 eV without RPBE)", "signs": "agree"}, "rates": {"about": "By transition-state theory, at kT/h over the highest in free energy of the top and the two sides, with no tunnelling, diffusion or count of equivalent paths. Where two fragments meet, a constant is per site, and is to be multiplied by both coverages. The adsorbate's atoms vibrate harmonically on a rigid slab, with imaginary modes and those under 50 cm⁻¹ raised to that, which understates the entropy of what is loosely bound.", "°C": [200, 300, 400], "forward": {"rev-vdW-DF2_zero_point_change_to_the_top_eV": -0.03, "rev-vdW-DF2_prefactor_over_the_top_at_300_°C_per_s": "4.5e+12", "log10_rate_constant_per_s": {"rev-vdW-DF2": [5.8, 7.0, 7.9], "r²SCAN+rVV10": [7.0, 8.0, 8.8], "optB88-vdW": [5.3, 6.6, 7.5], "RPBE": [4.5, 5.9, 7.0], "range": [2.5, 2.1, 1.8], "range_without_RPBE": [1.7, 1.4, 1.3]}}, "backward": {"rev-vdW-DF2_zero_point_change_to_the_top_eV": -0.03, "rev-vdW-DF2_prefactor_over_the_top_at_300_°C_per_s": "6.2e+12", "log10_rate_constant_per_s": {"rev-vdW-DF2": [-1.4, 1.1, 2.9], "r²SCAN+rVV10": [-3.1, -0.3, 1.7], "optB88-vdW": [-1.4, 1.1, 2.9], "RPBE": [-1.0, 1.5, 3.2], "range": [2.1, 1.8, 1.5], "range_without_RPBE": [1.7, 1.4, 1.2]}}}, "in_rev-vdW-DF2": {"apart": {"CH3C(C)CH*": "C to 1 Al and 2 Co; C to 1 Co; C to 1 Al and 1 Co", "CH3CCH*": "C to 1 Al and 2 Co (×2)", "C*": "C to 3 Al and 2 Co"}, "along_the_path": {"before": {"eV_against_the_top_on_the_structures_mesh": -0.54, "parting_C1–C2_Å": 1.44, "bonded": "C to 1 Al and 2 Co; C to 1 Al and 1 Co; C to 2 Al and 1 Co"}, "top": {"eV_against_the_top_on_the_structures_mesh": 0.0, "parting_C1–C2_Å": 1.84, "bonded": "C to 3 Al and 2 Co; C to 2 Al and 1 Co (×2)"}, "after": {"eV_against_the_top_on_the_structures_mesh": -0.55, "parting_C1–C2_Å": 2.6, "bonded": "C to 3 Al and 2 Co; C to 2 Al and 1 Co (×2)"}}, "at_the_top": {"bonds_to_the_slab_Å": {"C1–Co(s)": [1.78, 1.78], "C1–Al(s)": [2.09, 2.13, 2.54], "C2–Co(s)": [1.99], "C2–Al(s)": [2.34, 2.39], "C3–Co(s)": [1.96], "C3–Al(s)": [2.1, 2.19]}, "own_bonds_Å": {"C1–C2": 1.84, "C2–C3": 1.46, "C3–H4": 1.1, "C2–C5": 1.51, "C5–H6": 1.1, "C5–H7": 1.1, "C5–H8": 1.1}, "bader_charge_e": -2.36, "bader_charges_e": {"C1": -1.33, "C2": -0.32, "C3": -0.86, "H4": 0.05, "C5": 0.04, "H6": 0.01, "H7": 0.01, "H8": 0.02}, "work_function_eV": {"clean": 5.0, "with_it": 4.43}, "d_band_centre_of_the_bonded_atoms_when_clean_eV": -0.72, "largest_move_of_a_slab_atom_Å": 0.31, "wavenumbers_cm-1": "371i 111 130 190 297 341 391 435 526 610 768 779 891 987 1002 1116 1176 1345 1415 1427 2922 2972 2980 3031", "structure_Å": "C1 0.00 0.00 0.49; C2 0.13 -1.57 1.43; C3 1.30 -2.42 1.30; H4 1.76 -2.70 2.26; C5 -0.37 -1.32 2.83; H6 -1.20 -0.60 2.85; H7 0.44 -0.94 3.48; H8 -0.74 -2.27 3.26; Al(s) -0.05 0.10 -2.06; Al(s) -1.66 1.24 -0.01; Al(s) 1.77 -0.94 -0.12; Co(s) -1.07 -1.28 -0.13; Co(s) 0.94 1.40 -0.08; Al(s) -0.11 -3.46 -0.02; Co(s) 2.34 -3.30 -0.12"}}, "run_times": ["a search for a fragment's poses with the learned potential PET-MAD (72 atoms): 505 s on 16 vCPUs (AMD EPYC).", "a search for a step's saddles with the learned potential PET-MAD (72 atoms): 515 s on 16 vCPUs (AMD EPYC).", "rev-vdW-DF2 search for a saddle and its ends in our DFT code, with the learned potential PET-MAD choosing the steps (72 atoms): 283 s on 16 vCPUs (AMD EPYC).", "rev-vdW-DF2 relaxation of a slab in our DFT code (64 atoms): 17 s on 16 vCPUs (AMD EPYC).", "rev-vdW-DF2 single point on a slab in our DFT code, with a search for lower electronic states, 3 runs (64 to 72 atoms): 11 to 423 s each on 16 vCPUs (AMD EPYC).", "r²SCAN+rVV10 single point on a slab in our DFT code, with a search for lower electronic states, 2 runs (64 to 72 atoms): 62 to 102 s each on 16 vCPUs (AMD EPYC).", "optB88-vdW single point on a slab in our DFT code, with a search for lower electronic states, 2 runs (64 to 72 atoms): 23 to 38 s each on 16 vCPUs (AMD EPYC).", "RPBE single point on a slab in our DFT code, with a search for lower electronic states, 2 runs (64 to 72 atoms): 15 to 20 s each on 16 vCPUs (AMD EPYC).", "searches for saddles and their ends with a learned potential, and not DFT (72 atoms): 21 s on one shared H100.", "rev-vdW-DF2 force constants of an adsorbate by finite differences in our DFT code, 2 runs (72 atoms): 319 to 320 s each on 16 vCPUs (AMD EPYC)."]}